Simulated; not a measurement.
{"formula": "Ba3NbP3O", "space_group": "Pnma", "property": "surface energy and band edges", "of": {"face": "(0 1 0)", "termination": "Ba, with P at 0.14 Å beneath it as cut"}, "method": {"name": "r²SCAN+rVV10 on a slab, with HSE06 for the band edges that are marked so", "program": "dft", "known_error": "In our tests on ten faces, ionisation energies were on average 0.4 eV off in HSE06 and 0.8 in r²SCAN, and up to 1.1 and 1.7 too low (MgO), and seven faces' affinities 0.3 and 0.4 eV off on average, and up to 0.9 and 1.2; the surface energy is untested."}, "notes": ["The band edges are the crystal's own, and leave out the face's states in the gap.", "The cut breaks 13.6 Ba–P (3.23 to 3.48 Å) bonds per nm², for the two new faces together.", "The slab is bare and stoichiometric. A learned potential (PET-OMat) chose its cut and starting positions, from which r²SCAN+rVV10 relaxed it, with its middle held. A reconstruction may have been missed.", "The remaining notes are on the crystal's structure and ground state.", "The gap in r²SCAN+rVV10 is typically 20 to 30% too narrow, by our tests."], "structure": {"cell": {"a": 6.634, "b": 10.927, "c": 13.254}, "sites": [["Ba", "4c", 0.2242, 0.25, 0.1287], ["Ba", "8d", 0.2464, 0.5449, 0.3675], ["Nb", "4c", 0.1654, 0.25, 0.5458], ["P", "4c", 0.2262, 0.25, 0.3689], ["P", "8d", 0.2369, 0.5578, 0.1161], ["O", "4c", 0.3827, 0.25, 0.9465]], "relaxed_in": "r²SCAN+rVV10", "starting_structure": "a guess, made by putting other elements into another crystal's structure, and relaxing or resizing it with learned potentials", "slab": {"atoms": 64, "thickness_A": 21.9, "surface_cell": {"a": 6.63, "b": 13.25, "gamma": 90.0}}}, "values": {"surface_energy_J_per_m2": 0.68, "ionisation_energy_eV": 3.3, "electron_affinity_eV": 1.95, "ionisation_energy_hse06_eV": 3.45, "electron_affinity_hse06_eV": 1.73, "gap_at_face_eV": 1.23, "filled_surface_states_above_valence_top_eV": 0.12, "tensile_surface_stress_averaged_over_directions_N_per_m": 0.6, "outer_atoms_move_out_from_slab_middle_A": {"Ba": -0.06}}, "ground_state": {"method": "r²SCAN+rVV10", "program": "dft", "energy_above_hull_meV_per_atom": 0, "magnetic_order": "none"}, "run_times": {"this_property": ["The learned potential PET-OMat, first guess at the structure, which DFT may not use (32 atoms): 8 s on 4 vCPUs (Intel Xeon).", "The learned potential PET-OMat, screening and relaxations of candidate slabs, 3 runs (at most 128 atoms): from 45 s (1 face) to 8.9 min (13 faces) on 16 vCPUs (AMD EPYC), summing to 12 min.", "r²SCAN+rVV10 relaxation in a fixed cell, 6 runs (cell with vacuum): from 23 s (32 atoms, 6 k-points, 5 steps) to 2.6 min (96 atoms, 8 k-points, 8 steps) on 16 vCPUs (AMD EPYC), summing to 5.8 min.", "r²SCAN+rVV10 single point, 10 runs: from 15 s (32 atoms, 16 k-points) to 78 s (96 atoms, 10 k-points, cell with vacuum) on 16 vCPUs (AMD EPYC), summing to 5.0 min.", "r²SCAN+rVV10 single point, 2 runs (32 atoms, cell with vacuum): 24 s (4 k-points) and 27 s (2 k-points) on 4 vCPUs (AMD EPYC).", "r²SCAN+rVV10 single point with band energies, 4 runs: from 13 s (32 atoms, 16 k-points, bands at 1 k-point) to 2.8 min (96 atoms, 10 k-points, bands at 14 k-points, cell with vacuum) on 16 vCPUs, summing to 6.8 min.", "r²SCAN+rVV10 single point with band energies (32 atoms, 8 k-points, bands at 1 k-point): 24 s on 4 vCPUs (AMD EPYC).", "HSE06 single point with band energies (32 atoms, 8 k-points, bands at 2 k-points): 31 s on 32 vCPUs (AMD EPYC).", "HSE06 single point, 3 runs (cell with vacuum): from 29 s (32 atoms, 2 k-points) to 2.3 min (64 atoms, 3 k-points) on 16 vCPUs (AMD EPYC), summing to 3.6 min.", "Together these used 9.2 vCPU-hours.", "These runs were for 3 cuts of its faces together."]}}